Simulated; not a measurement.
{"formula": "V6GaSb", "space_group": "Pm-3", "property": "Bader charges", "method": {"name": "r²SCAN, with Bader's analysis of the density", "program": "our DFT code", "known_error": "In our tests on over 100 crystals, our DFT code's and VASP's mean charges of an element differed by 0.01 e in the median, and by about 0.3 e at most, in perchlorates, where our DFT code's match a calculation with all the electrons."}, "notes": ["A Bader charge is not an oxidation state: in a salt it's usually smaller, and in an alloy it also counts how the atoms share the space.", "Our own script averages the atoms' charges, and gives any maximum of the density on a bond between two like atoms of a non-metal or metalloid to those atoms.", "Electrons between the atoms, as in an electride, count as an atom's unless the density has a maximum there.", "The values leave out spin–orbit coupling.", "The remaining notes are on the crystal's structure and ground state.", "r²SCAN can give a metal moments that are too large, or that the real one lacks, and can choose the wrong order."], "caution": "The crystal's structure or ground state is in some doubt; see the notes after the results.", "structure": {"cell": {"a": 4.845}, "sites": [["V", "6f", 0.2419, 0, 0.5], ["Ga", "1a", 0, 0, 0], ["Sb", "1b", 0.5, 0.5, 0.5]], "relaxed_in": "r²SCAN", "starting_structure": "a calculated one from the Materials Project"}, "values": {"mean_charges_e": {"V": 0.42, "Ga": -1.06, "Sb": -1.43}, "mean_basin_volumes_Å3": {"V": 12.3, "Ga": 17.3, "Sb": 22.4}}, "ground_state": {"method": "r²SCAN", "program": "our DFT code", "energy_above_hull_meV_per_atom": 47, "magnetic_order": "ferrimagnetic"}, "notes_on_the_results": {"notes": ["The remaining notes are on the crystal's structure and ground state.", "In its magnetic order, a distortion strains the crystal by up to 0.5% and shifts atoms by up to 0.02 Å, which is averaged out in the structure that is given."]}, "run_times": {"this_property": ["Our DFT code, r²SCAN single point with Bader charges (16 atoms, 432 k-points, spin-polarised): 1.9 min on 16 vCPUs (AMD EPYC)."]}}